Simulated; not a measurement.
{"series": "exchange with a surface group, as the face changes (reaction: PH₃(g) + Cl* → PH₂* + HCl(g); crystal: GaP; cover of the other sites: none; other atom's group: H; at a surface Ga atom)", "what_changes": "the face", "about": "These values are gathered from the members' own records, and the series may have further members that aren't given here. A pair of members is compared in the methods that have both. The methods disagree on it if two put it in opposite orders, each by more than any stated margin, and it's otherwise too close to tell if one is within that margin. Signs are counted likewise. A percentage is null where the mean size is within the margin. Agreement between methods doesn't show that they're right.", "quantities": [{"quantity": "the barrier from the lowest earlier minimum on the surface to the saddle, in eV", "methods_and_checks": ["Plane-wave PAW DFT on slabs in VASP 6.6.1, with no zero-point terms. A learned potential proposed the structures, r²SCAN+rVV10 converged them, and any other method is a single point on those. This sort of step hasn't been checked against measurements. Where 17 of our saddles' energies from the gas were set against experiments, mostly for small molecules on silicon and metals, r²SCAN+rVV10 was off by 0.38 eV on average (70% of their mean size), and too low in 16. On the same structures the error was 0.30 eV (55%) in rev-vdW-DF2, 0.28 eV (51%) in RPBE. These checks, and any counts of repeated searches, are from calculations in our DFT code, another code. On our DFT code's structures for 81 cases, VASP's barriers and energies differed from that code's by a mean 0.016 eV in r²SCAN+rVV10 (1.4% of their mean size), by 0.009 eV or less in HSE06-D3(BJ) and RPBE (under 1%), and by 0.031 eV in rev-vdW-DF2 (3%). In the 38 quickest of 64 cases that were repeated whole, r²SCAN+rVV10's values differed by a median 0.013 eV (1%). But three of those searches ended with another path or site, and had values up to fourfold, or 1.5 eV, apart. RPBE has no dispersion term, so can put a state that dispersion binds, as it does a large adsorbed molecule, far too high. The methods' agreement is therefore also counted without it."], "members": [{"member": "(001)-2×4 with mixed dimers", "note": "Its own record lists a doubt. It counts from the gas bound at another site.", "r²SCAN+rVV10": 1.27, "HSE06-D3(BJ)": 1.27, "rev-vdW-DF2": 1.18, "RPBE": 1.22}, {"member": "(110)", "note": "Its own record lists a doubt. It counts from the gas bound at another site. In its lowest product the fragment is on a neighbouring Ga atom, and the group's own site is bare, so the reaction energy includes any difference between those sites. Its saddle is very loose, or another motion's.", "r²SCAN+rVV10": 1.74, "HSE06-D3(BJ)": 1.76, "rev-vdW-DF2": 1.58, "RPBE": 1.43}], "agreement": {"margin": 0.03, "all methods but RPBE": {"on_each_member's_sign": {"agree": 2, "disagree": 0}, "on_each_pair's_order": {"agree": 1, "disagree": 0}}, "all methods": {"on_each_member's_sign": {"agree": 2, "disagree": 0}, "on_each_pair's_order": {"agree": 1, "disagree": 0}}, "HSE06-D3(BJ) against r²SCAN+rVV10": {"on_each_member's_sign": {"agree": 2, "disagree": 0}, "on_each_pair's_order": {"agree": 1, "disagree": 0}, "mean_difference": 0.01, "mean_absolute_difference_as_percent_of_the_mean_size": 0.7, "mean_absolute_difference_in_changes_between_members_as_percent_of_their_mean_size": 4.3}, "rev-vdW-DF2 against r²SCAN+rVV10": {"on_each_member's_sign": {"agree": 2, "disagree": 0}, "on_each_pair's_order": {"agree": 1, "disagree": 0}, "mean_difference": -0.125, "mean_absolute_difference_as_percent_of_the_mean_size": 8.3, "mean_absolute_difference_in_changes_between_members_as_percent_of_their_mean_size": 14.9}, "RPBE against r²SCAN+rVV10": {"on_each_member's_sign": {"agree": 2, "disagree": 0}, "on_each_pair's_order": {"agree": 1, "disagree": 0}, "mean_difference": -0.18, "mean_absolute_difference_as_percent_of_the_mean_size": 12.0, "mean_absolute_difference_in_changes_between_members_as_percent_of_their_mean_size": 55.3}}}, {"quantity": "the largest rise on the whole way from the reactants to the products, any desorption included, in eV", "methods_and_checks": ["Plane-wave PAW DFT on slabs in VASP 6.6.1, with no zero-point terms. A learned potential proposed the structures, r²SCAN+rVV10 converged them, and any other method is a single point on those. This sort of step hasn't been checked against measurements. Where 17 of our saddles' energies from the gas were set against experiments, mostly for small molecules on silicon and metals, r²SCAN+rVV10 was off by 0.38 eV on average (70% of their mean size), and too low in 16. On the same structures the error was 0.30 eV (55%) in rev-vdW-DF2, 0.28 eV (51%) in RPBE. These checks, and any counts of repeated searches, are from calculations in our DFT code, another code. On our DFT code's structures for 81 cases, VASP's barriers and energies differed from that code's by a mean 0.016 eV in r²SCAN+rVV10 (1.4% of their mean size), by 0.009 eV or less in HSE06-D3(BJ) and RPBE (under 1%), and by 0.031 eV in rev-vdW-DF2 (3%). In the 38 quickest of 64 cases that were repeated whole, r²SCAN+rVV10's values differed by a median 0.013 eV (1%). But three of those searches ended with another path or site, and had values up to fourfold, or 1.5 eV, apart. RPBE has no dispersion term, so can put a state that dispersion binds, as it does a large adsorbed molecule, far too high. The methods' agreement is therefore also counted without it."], "members": [{"member": "(001)-2×4 with mixed dimers", "note": "Its own record lists a doubt. It counts from the gas bound at another site.", "r²SCAN+rVV10": 1.41, "HSE06-D3(BJ)": 1.39, "rev-vdW-DF2": 1.29, "RPBE": 1.22}, {"member": "(110)", "note": "Its own record lists a doubt. It counts from the gas bound at another site. In its lowest product the fragment is on a neighbouring Ga atom, and the group's own site is bare, so the reaction energy includes any difference between those sites.", "r²SCAN+rVV10": 2.15, "HSE06-D3(BJ)": 2.19, "rev-vdW-DF2": 1.93, "RPBE": 1.43}], "agreement": {"margin": 0.03, "all methods but RPBE": {"on_each_member's_sign": {"agree": 2, "disagree": 0}, "on_each_pair's_order": {"agree": 1, "disagree": 0}}, "all methods": {"on_each_member's_sign": {"agree": 2, "disagree": 0}, "on_each_pair's_order": {"agree": 1, "disagree": 0}}, "HSE06-D3(BJ) against r²SCAN+rVV10": {"on_each_member's_sign": {"agree": 2, "disagree": 0}, "on_each_pair's_order": {"agree": 1, "disagree": 0}, "mean_difference": 0.01, "mean_absolute_difference_as_percent_of_the_mean_size": 1.7, "mean_absolute_difference_in_changes_between_members_as_percent_of_their_mean_size": 8.1}, "rev-vdW-DF2 against r²SCAN+rVV10": {"on_each_member's_sign": {"agree": 2, "disagree": 0}, "on_each_pair's_order": {"agree": 1, "disagree": 0}, "mean_difference": -0.17, "mean_absolute_difference_as_percent_of_the_mean_size": 9.6, "mean_absolute_difference_in_changes_between_members_as_percent_of_their_mean_size": 13.5}, "RPBE against r²SCAN+rVV10": {"on_each_member's_sign": {"agree": 2, "disagree": 0}, "on_each_pair's_order": {"agree": 1, "disagree": 0}, "mean_difference": -0.455, "mean_absolute_difference_as_percent_of_the_mean_size": 25.6, "mean_absolute_difference_in_changes_between_members_as_percent_of_their_mean_size": 71.6}}}, {"quantity": "the saddle's energy from the gas, in eV", "methods_and_checks": ["Plane-wave PAW DFT on slabs in VASP 6.6.1, with no zero-point terms. A learned potential proposed the structures, r²SCAN+rVV10 converged them, and any other method is a single point on those. This sort of step hasn't been checked against measurements. Where 17 of our saddles' energies from the gas were set against experiments, mostly for small molecules on silicon and metals, r²SCAN+rVV10 was off by 0.38 eV on average (70% of their mean size), and too low in 16. On the same structures the error was 0.30 eV (55%) in rev-vdW-DF2, 0.28 eV (51%) in RPBE. These checks, and any counts of repeated searches, are from calculations in our DFT code, another code. On our DFT code's structures for 81 cases, VASP's barriers and energies differed from that code's by a mean 0.016 eV in r²SCAN+rVV10 (1.4% of their mean size), by 0.009 eV or less in HSE06-D3(BJ) and RPBE (under 1%), and by 0.031 eV in rev-vdW-DF2 (3%). In the 38 quickest of 64 cases that were repeated whole, r²SCAN+rVV10's values differed by a median 0.013 eV (1%). But three of those searches ended with another path or site, and had values up to fourfold, or 1.5 eV, apart. RPBE has no dispersion term, so can put a state that dispersion binds, as it does a large adsorbed molecule, far too high. The methods' agreement is therefore also counted without it."], "members": [{"member": "(001)-2×4 with mixed dimers", "note": "Its own record lists a doubt.", "r²SCAN+rVV10": 0.52, "HSE06-D3(BJ)": 0.43, "rev-vdW-DF2": 0.55, "RPBE": 1.01}, {"member": "(110)", "note": "Its own record lists a doubt. In its lowest product the fragment is on a neighbouring Ga atom, and the group's own site is bare, so the reaction energy includes any difference between those sites. Its saddle is very loose, or another motion's.", "r²SCAN+rVV10": 0.58, "HSE06-D3(BJ)": 0.47, "rev-vdW-DF2": 0.57, "RPBE": 1.0}], "agreement": {"margin": 0.03, "all methods but RPBE": {"on_each_member's_sign": {"agree": 2, "disagree": 0}, "on_each_pair's_order": {"agree": 0, "disagree": 0, "too_close_to_tell": 1}}, "all methods": {"on_each_member's_sign": {"agree": 2, "disagree": 0}, "on_each_pair's_order": {"agree": 0, "disagree": 0, "too_close_to_tell": 1}}, "HSE06-D3(BJ) against r²SCAN+rVV10": {"on_each_member's_sign": {"agree": 2, "disagree": 0}, "on_each_pair's_order": {"agree": 1, "disagree": 0}, "mean_difference": -0.1, "mean_absolute_difference_as_percent_of_the_mean_size": 18.2, "mean_absolute_difference_in_changes_between_members_as_percent_of_their_mean_size": 33.3}, "rev-vdW-DF2 against r²SCAN+rVV10": {"on_each_member's_sign": {"agree": 2, "disagree": 0}, "on_each_pair's_order": {"agree": 0, "disagree": 0, "too_close_to_tell": 1}, "mean_difference": 0.01, "mean_absolute_difference_as_percent_of_the_mean_size": 3.6, "mean_absolute_difference_in_changes_between_members_as_percent_of_their_mean_size": 66.7}, "RPBE against r²SCAN+rVV10": {"on_each_member's_sign": {"agree": 2, "disagree": 0}, "on_each_pair's_order": {"agree": 0, "disagree": 0, "too_close_to_tell": 1}, "mean_difference": 0.455, "mean_absolute_difference_as_percent_of_the_mean_size": 82.7, "mean_absolute_difference_in_changes_between_members_as_percent_of_their_mean_size": 116.7}}}, {"quantity": "the adsorption energy, in eV", "methods_and_checks": ["Plane-wave PAW DFT on slabs in VASP 6.6.1, with no zero-point terms. A learned potential proposed the structures, r²SCAN+rVV10 converged them, and any other method is a single point on those. This sort of step hasn't been checked against measurements. Where 17 of our saddles' energies from the gas were set against experiments, mostly for small molecules on silicon and metals, r²SCAN+rVV10 was off by 0.38 eV on average (70% of their mean size), and too low in 16. On the same structures the error was 0.30 eV (55%) in rev-vdW-DF2, 0.28 eV (51%) in RPBE. These checks, and any counts of repeated searches, are from calculations in our DFT code, another code. On our DFT code's structures for 81 cases, VASP's barriers and energies differed from that code's by a mean 0.016 eV in r²SCAN+rVV10 (1.4% of their mean size), by 0.009 eV or less in HSE06-D3(BJ) and RPBE (under 1%), and by 0.031 eV in rev-vdW-DF2 (3%). In the 38 quickest of 64 cases that were repeated whole, r²SCAN+rVV10's values differed by a median 0.013 eV (1%). But three of those searches ended with another path or site, and had values up to fourfold, or 1.5 eV, apart. RPBE has no dispersion term, so can put a state that dispersion binds, as it does a large adsorbed molecule, far too high. The methods' agreement is therefore also counted without it."], "members": [{"member": "(001)-2×4 with mixed dimers", "note": "Its own record lists a doubt.", "r²SCAN+rVV10": -0.75, "HSE06-D3(BJ)": -0.84, "rev-vdW-DF2": -0.63, "RPBE": -0.21}, {"member": "(110)", "note": "Its own record lists a doubt. In its lowest product the fragment is on a neighbouring Ga atom, and the group's own site is bare, so the reaction energy includes any difference between those sites.", "r²SCAN+rVV10": -1.16, "HSE06-D3(BJ)": -1.29, "rev-vdW-DF2": -1.01, "RPBE": -0.42}], "agreement": {"margin": 0.03, "all methods but RPBE": {"on_each_member's_sign": {"agree": 2, "disagree": 0}, "on_each_pair's_order": {"agree": 1, "disagree": 0}}, "all methods": {"on_each_member's_sign": {"agree": 2, "disagree": 0}, "on_each_pair's_order": {"agree": 1, "disagree": 0}}, "HSE06-D3(BJ) against r²SCAN+rVV10": {"on_each_member's_sign": {"agree": 2, "disagree": 0}, "on_each_pair's_order": {"agree": 1, "disagree": 0}, "mean_difference": -0.11, "mean_absolute_difference_as_percent_of_the_mean_size": 11.5, "mean_absolute_difference_in_changes_between_members_as_percent_of_their_mean_size": 9.8}, "rev-vdW-DF2 against r²SCAN+rVV10": {"on_each_member's_sign": {"agree": 2, "disagree": 0}, "on_each_pair's_order": {"agree": 1, "disagree": 0}, "mean_difference": 0.135, "mean_absolute_difference_as_percent_of_the_mean_size": 14.1, "mean_absolute_difference_in_changes_between_members_as_percent_of_their_mean_size": 7.3}, "RPBE against r²SCAN+rVV10": {"on_each_member's_sign": {"agree": 2, "disagree": 0}, "on_each_pair's_order": {"agree": 1, "disagree": 0}, "mean_difference": 0.64, "mean_absolute_difference_as_percent_of_the_mean_size": 67.0, "mean_absolute_difference_in_changes_between_members_as_percent_of_their_mean_size": 48.8}}}, {"quantity": "the reaction energy, in eV", "methods_and_checks": ["Plane-wave PAW DFT on slabs in VASP 6.6.1, with no zero-point terms. A learned potential proposed the structures, r²SCAN+rVV10 converged them, and any other method is a single point on those. This sort of step hasn't been checked against measurements. Where 17 of our saddles' energies from the gas were set against experiments, mostly for small molecules on silicon and metals, r²SCAN+rVV10 was off by 0.38 eV on average (70% of their mean size), and too low in 16. On the same structures the error was 0.30 eV (55%) in rev-vdW-DF2, 0.28 eV (51%) in RPBE. These checks, and any counts of repeated searches, are from calculations in our DFT code, another code. On our DFT code's structures for 81 cases, VASP's barriers and energies differed from that code's by a mean 0.016 eV in r²SCAN+rVV10 (1.4% of their mean size), by 0.009 eV or less in HSE06-D3(BJ) and RPBE (under 1%), and by 0.031 eV in rev-vdW-DF2 (3%). In the 38 quickest of 64 cases that were repeated whole, r²SCAN+rVV10's values differed by a median 0.013 eV (1%). But three of those searches ended with another path or site, and had values up to fourfold, or 1.5 eV, apart. RPBE has no dispersion term, so can put a state that dispersion binds, as it does a large adsorbed molecule, far too high. The methods' agreement is therefore also counted without it."], "members": [{"member": "(001)-2×4 with mixed dimers", "note": "Its own record lists a doubt.", "r²SCAN+rVV10": 0.65, "HSE06-D3(BJ)": 0.55, "rev-vdW-DF2": 0.66, "RPBE": 0.81}, {"member": "(110)", "note": "Its own record lists a doubt. In its lowest product the fragment is on a neighbouring Ga atom, and the group's own site is bare, so the reaction energy includes any difference between those sites.", "r²SCAN+rVV10": 0.71, "HSE06-D3(BJ)": 0.61, "rev-vdW-DF2": 0.66, "RPBE": 0.7}], "agreement": {"margin": 0.03, "all methods but RPBE": {"on_each_member's_sign": {"agree": 2, "disagree": 0}, "on_each_pair's_order": {"agree": 0, "disagree": 0, "too_close_to_tell": 1}}, "all methods": {"on_each_member's_sign": {"agree": 2, "disagree": 0}, "on_each_pair's_order": {"agree": 0, "disagree": 1}}, "HSE06-D3(BJ) against r²SCAN+rVV10": {"on_each_member's_sign": {"agree": 2, "disagree": 0}, "on_each_pair's_order": {"agree": 1, "disagree": 0}, "mean_difference": -0.1, "mean_absolute_difference_as_percent_of_the_mean_size": 14.7, "mean_absolute_difference_in_changes_between_members_as_percent_of_their_mean_size": 0.0}, "rev-vdW-DF2 against r²SCAN+rVV10": {"on_each_member's_sign": {"agree": 2, "disagree": 0}, "on_each_pair's_order": {"agree": 0, "disagree": 0, "too_close_to_tell": 1}, "mean_difference": -0.02, "mean_absolute_difference_as_percent_of_the_mean_size": 4.4, "mean_absolute_difference_in_changes_between_members_as_percent_of_their_mean_size": 100.0}, "RPBE against r²SCAN+rVV10": {"on_each_member's_sign": {"agree": 2, "disagree": 0}, "on_each_pair's_order": {"agree": 0, "disagree": 1}, "mean_difference": 0.075, "mean_absolute_difference_as_percent_of_the_mean_size": 12.5, "mean_absolute_difference_in_changes_between_members_as_percent_of_their_mean_size": 283.3}}}]}